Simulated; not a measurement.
{"formula": "YBiMg2O6", "space_group": "R3", "property": "Seebeck coefficient against doping and temperature", "of": {"carriers": "electrons"}, "method": {"name": "Boltzmann equation at a constant relaxation time, on r²SCAN's bands with spin–orbit coupling", "program": "The DFT code and BoltzTraP2 26.3.1", "known_error": "In our only tests with gaps over 1 eV in r²SCAN, on three oxides and TiCoSb, whose gaps reach 2.2 eV, it fell short of all 14 measured coefficients, typically by a third."}, "notes": ["BoltzTraP2 interpolated the bands from 142 k-points that symmetry leaves distinct, and misses further points near the edges by about 3 meV.", "Each mass is that of one parabolic band with as many electrons and the same conductivity or Seebeck coefficient.", "The values without an axis are for grains of all orientations side by side.", "While one sign of carrier conducts, the coefficient depends on how the relaxation time changes with energy, and not on its length. The second set of values has scattering in proportion to the density of states, which in doped crystals missed measurements by more, nearly always falling short, and sometimes had the wrong sign.", "The highest power factor is sought among the dopings of 10¹⁷ to 10²¹ per cm³ that give the coefficient the carriers' own sign, and leave the Fermi level within 0.5 eV of the gap.", "Doping only moves the Fermi level in the static crystal's bands, which is crude at 10²¹ per cm³. Phonon drag and polarons are left out, and whether the crystal can be so doped or so heated isn't calculated.", "The remaining notes are on the crystal's structure and ground state.", "The gap in r²SCAN is typically 20 to 30% too narrow, by our tests."], "structure": {"cell": {"a": 5.406, "c": 14.452}, "sites": [["Y", "3a", 0, 0, 0], ["Bi", "3a", 0, 0, 0.4885], ["Mg", "3a", 0, 0, 0.2814], ["Mg", "3a", 0, 0, 0.7844], ["O", "9b", 0.0056, 0.3105, 0.884], ["O", "9b", 0.028, 0.635, 0.0545]], "relaxed_in": "r²SCAN", "starting_structure": "a calculated one from the Alexandria database"}, "values": {"net_doping_per_cm3": [1e+18, 1e+19, 1e+20, 1e+21], "seebeck_coefficient_microvolt_per_K": {"300 K": [-419, -228, -79, -18], "600 K": [-514, -318, -142, -36], "900 K": [-574, -377, -191, -58]}, "seebeck_coefficient_with_scattering_by_density_of_states_microvolt_per_K": {"300 K": [-363, -176, -40, 21], "600 K": [-452, -257, -84, 29], "900 K": [-507, -310, -125, 17]}, "seebeck_coefficient_by_axis_microvolt_per_K": {"a": {"300 K": [-420, -228, -79, -18], "600 K": [-514, -319, -142, -36], "900 K": [-574, -377, -192, -58]}, "c": {"300 K": [-419, -227, -78, -17], "600 K": [-513, -317, -141, -37], "900 K": [-573, -376, -190, -59]}}, "conductivity_over_relaxation_time_1e18_per_ohm_m_s": {"300 K": [0.047, 0.46, 4.0, 19], "600 K": [0.041, 0.4, 3.6, 18], "900 K": [0.033, 0.33, 3.0, 15]}, "conductivity_over_relaxation_time_by_axis_1e18_per_ohm_m_s": {"a": {"300 K": [0.05, 0.49, 4.3, 21], "600 K": [0.044, 0.43, 3.9, 19], "900 K": [0.036, 0.36, 3.2, 16]}, "c": {"300 K": [0.039, 0.39, 3.3, 16], "600 K": [0.034, 0.34, 3.0, 14], "900 K": [0.028, 0.27, 2.5, 12]}}, "fermi_level_above_the_conduction_band_bottom_eV": {"300 K": [-0.06, 0.0, 0.12, 0.41], "600 K": [-0.18, -0.06, 0.1, 0.39], "900 K": [-0.33, -0.15, 0.05, 0.34]}, "conductivity_mass_in_electron_masses": {"300 K": [0.6, 0.62, 0.71, 1.5], "600 K": [0.69, 0.7, 0.78, 1.6], "900 K": [0.85, 0.86, 0.95, 1.9]}, "seebeck_mass_in_electron_masses": {"300 K": [0.56, 0.57, 0.59, 0.59], "600 K": [0.59, 0.59, 0.61, 0.61], "900 K": [0.62, 0.62, 0.64, 0.66]}, "highest_power_factor_over_relaxation_time_1e10_W_per_m_K2_s": {"300 K": 2.9, "600 K": 7.2, "900 K": 11}, "doping_at_that_power_factor_per_cm3": {"300 K": 3e+19, "600 K": 9e+19, "900 K": 2e+20}, "seebeck_coefficient_at_that_power_factor_microvolt_per_K": {"300 K": -138, "600 K": -147, "900 K": -162}, "gap_of_these_bands_eV": 2.38}, "ground_state": {"method": "r²SCAN", "program": "dft", "energy_above_hull_meV_per_atom": 25, "magnetic_order": "none"}, "notes_on_the_results": {"notes": ["The bands have a gap of 2.38 eV, against a gap of 2.36 eV without spin–orbit coupling.", "Within 0.3 eV of their bottom, the conduction bands have minima at Γ (one valley)."]}, "run_times": {"this_property": ["r²SCAN+SOC single point with band energies, 3 runs (10 atoms, 98 k-points): from 5 s (bands at 8 k-points) to 12 s (bands at 114 k-points) on 16 vCPUs (AMD EPYC), summing to 29 s.", "BoltzTraP2, band interpolation and Boltzmann transport (10 atoms, 22 bands, 142 irreducible k-points): 15 s on 4 vCPUs (AMD EPYC).", "BoltzTraP2, band interpolation and search for valleys (10 atoms, 22 bands, 142 irreducible k-points): 4 s on 4 vCPUs (AMD EPYC).", "Together these used 9.0 vCPU-minutes."]}}